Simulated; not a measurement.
{"formula": "NaInGe2Cl8", "space_group": "P-1", "property": "band gap", "method": {"name": "HSE06, without phonons or spin–orbit coupling, but for the values that name the coupling", "program": "dft", "known_error": "In our tests on 31 oxides and halides of Zn, Cd, Ga, In, Ge, Sn or Sb, HSE06's gap was nearly always narrower than the measured one, by 0.55 eV on average."}, "notes": ["HSE06's band edges were sought on its k-mesh, at points where the ground state's bands lie at or near their edges, and where its own levels pointed to a narrower gap. So a place that symmetry doesn't fix is usually taken from those bands, and is only rough.", "Coordinates of k are in the reciprocal axes of the conventional cell."], "structure": {"cell": {"a": 5.904, "b": 6.812, "c": 7.87, "alpha": 92.45, "beta": 93.87, "gamma": 92.82}, "sites": [["Na", "1a", 0, 0, 0], ["In", "1b", 0, 0, 0.5], ["Ge", "2i", 0.4806, 0.5741, 0.2529], ["Cl", "2i", 0.2142, 0.1733, 0.2908], ["Cl", "2i", 0.2156, 0.6866, 0.4567], ["Cl", "2i", 0.259, 0.6528, 0.018], ["Cl", "2i", 0.2936, 0.1079, 0.7522]], "relaxed_in": "r²SCAN+rVV10", "starting_structure": "a calculated one from the Alexandria database"}, "values": {"band_gap_eV": 3.75, "gap_type": "indirect", "valence_top_at": "near k = (0.26, 0.27, −0.48)", "conduction_bottom_at": "zone-boundary point k = (0.5, 0, 0)", "least_direct_gap_eV": 3.79, "least_direct_gap_at": "near k = (0.3, 0.26, −0.51)", "band_gap_with_spin_orbit_eV": 3.75}, "ground_state": {"method": "r²SCAN+rVV10", "program": "dft", "energy_above_hull_meV_per_atom": 40, "band_gap_eV": 3.14, "magnetic_order": "none"}, "notes_on_the_results": {"notes": ["Spin–orbit coupling doesn't change the gap in r²SCAN on this structure, and so is taken not to change HSE06's."]}, "run_times": {"this_property": ["HSE06 single point with band energies (12 atoms, 20 k-points, bands at 11 k-points): 25 s on 16 vCPUs (Intel Xeon).", "r²SCAN single point (12 atoms, 32 k-points): 4 s on 4 vCPUs (AMD EPYC).", "r²SCAN single point (12 atoms, 126 k-points): 10 s on 16 vCPUs (Intel Xeon).", "r²SCAN single point with band energies, 2 runs (12 atoms, 32 k-points): 12 s (bands at 132 k-points) and 20 s (bands at 90 k-points) on 16 vCPUs (Intel Xeon).", "r²SCAN single point with band energies (12 atoms, 32 k-points, bands at 30 k-points): 7 s on 4 vCPUs (AMD EPYC).", "r²SCAN+SOC single point with band energies (12 atoms, 32 k-points, with a search for the band edges over many further k-points): 16 s on 16 vCPUs (Intel Xeon).", "Together these used 23 vCPU-minutes.", "Of these, the runs added for a study of the band edges with spin–orbit coupling (methods run: r²SCAN, r²SCAN+SOC) used 16 vCPU-minutes.", "A calculation may also rest on runs that weren't added for it."]}}